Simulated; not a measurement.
{"formula": "BaY2Si2O7F2", "space_group": "P-1", "property": "point defect", "of": {"defect": "K on Ba's site"}, "method": {"name": "HSE06 supercell at one k-point, with the atoms held where r²SCAN left them after a search in PBEsol, and corrected for its size", "program": "VASP 6.6.1, with our DFT code for the band gap and the permittivities, and pydefect 0.10.1 for the correction", "known_error": "Only two deep acceptors' levels were checked, which were 0.06 and 0.13 eV deeper than measured; it binds localised holes less deeply than our study in r²SCAN, by up to 2 eV in the widest gaps."}, "notes": ["Charges from +1 to −1 were calculated, in a supercell of 84 atoms whose images lie 10.0 Å apart. There, at one mean-value k-point, away from Γ, VASP relaxed eight defect structures with PBEsol, and then, with r²SCAN, the best at each charge that the defect held. A relaxation stops, often at its first step in the second functional, once it is predicted to gain under 4 meV more in the first or 8 meV in the second, and that gain is counted. One that runs out of steps may have up to 50 meV left. The size correction (after Kumagai and Oba) uses a static permittivity of 9.1 to 10.8 by axis.", "Only the nearest neighbours are listed, so longer bonds may be left out.", "The remaining notes are on the crystal's structure and ground state.", "The gap in r²SCAN is typically 20 to 30% too narrow, by our tests."], "caution": "Some of these results are doubtful; see the notes after them.", "values": {"host_band_gap_eV": 6.93, "stable_charges": [0, -1], "further_charges_may_be_stable": true, "transition_levels": [{"charges": "0/-1", "above_valence_band_eV": 0.67, "below_conduction_band_eV": 6.26}]}, "structure": {"cell": {"a": 5.168, "b": 6.842, "c": 11.744, "alpha": 92.96, "beta": 102.14, "gamma": 111.48}, "sites": [["Ba", "2i", 0.094, 0.3803, 0.2497], ["Y", "2i", 0.1729, 0.2017, 0.624], ["Y", "2i", 0.3166, 0.1948, 0.9559], ["Si", "2i", 0.2722, 0.9321, 0.218], ["Si", "2i", 0.372, 0.7516, 0.5656], ["O", "2i", 0.0215, 0.2737, 0.7909], ["O", "2i", 0.1272, 0.8534, 0.5558], ["O", "2i", 0.1722, 0.0587, 0.1168], ["O", "2i", 0.2942, 0.554, 0.6399], ["O", "2i", 0.3171, 0.0689, 0.3476], ["O", "2i", 0.4253, 0.7027, 0.4395], ["O", "2i", 0.448, 0.1183, 0.7846], ["F", "2i", 0.2862, 0.8261, 0.9457], ["F", "2i", 0.346, 0.4817, 0.0705]], "relaxed_in": "r²SCAN", "starting_structure": "a measured one from the Crystallography Open Database"}, "ground_state": {"method": "r²SCAN", "program": "our DFT code", "energy_above_hull_meV_per_atom": 0, "magnetic_order": "none"}, "notes_on_the_results": {"notes": ["VASP then ran HSE06 on two of the defect's structures and on the perfect cell, with the atoms held. Those are the states that were stable in r²SCAN or might become so, and the hybrid hasn't tested any other charge. The valence-band top is the perfect cell's highest level, moved by r²SCAN's step from its k-point to the true top, and the gap of 6.9 eV is HSE06's by our DFT code.", "As the Fermi level rises through the gap, the defect's charge goes from 0 to −1. (0/−1) lies 0.67 eV above the valence-band top and 6.26 eV below the conduction-band bottom. No positive state was found to be stable in the gap (but no starting structure put a second hole into the first one's distortion).", "Counting from the valence-band top, the study from r²SCAN's energies, in the same gap, has (0/−1) at 1.36 eV. That study's energy at a charge of 0 isn't plain r²SCAN's, whose self-interaction tends to spread a carrier. The trapped hole's energy is taken from its orbital, as calculated in the same structure without that carrier.", "At a charge of −1, it has 2 F at 2.63 to 2.73 Å and 7 O at 2.71 to 3.15 Å, where Ba had 2 F at 2.62 to 2.69 Å and 7 O at 2.69 to 3.04 Å. At a charge of 0, with one unpaired electron and 60% of the atoms' spin on one O, it has 2 F at 2.63 Å and 7 O at 2.72 to 3.13 Å, where Ba had 2 F at 2.62 to 2.69 Å and 7 O at 2.69 to 3.04 Å.", "With self-interaction taken out, the study in r²SCAN traps a hole 1.36 eV from the valence-band top, at a charge of 0. Methods can differ by half an eV or more on such a carrier, even on one structure.", "HSE06 often makes so wide a gap too narrow, by a few tenths of an eV or, in the widest, by over 2 eV, so levels may lie further from one edge or both than is given, and one just inside the true gap may be missed."]}, "run_times": {"this_property": ["Our DFT code, r²SCAN single point (28 atoms, 30 k-points): 21 s on 4 vCPUs (Intel Xeon Platinum 8488C).", "Our DFT code, HSE06 single point with band energies (28 atoms, 18 k-points, bands at 1 k-point): 2.9 min on 16 vCPUs (AMD EPYC).", "Our DFT code, r²SCAN single point with band energies (28 atoms, 72 k-points, bands at 4 k-points): 14 s on 16 vCPUs (AMD EPYC).", "Our DFT code, r²SCAN DFPT Γ-point phonons, permittivity and Born charges with their ground state (28 atoms, 30 k-points, further k-points of its own for the field's response): 90 s on 16 vCPUs (AMD EPYC).", "pydefect, finite-size charge corrections, 18 runs: 2 to 4 s each on 4 vCPUs, summing to 45 s.", "Its runs, timed or not, include those on the perfect crystal, and the semilocal search for the defect's structures."]}}